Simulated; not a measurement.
{"material": "amorphous C₅₂H₄₈ at 1.579 g/cm³", "family": "covalent amorphous films", "design": {"base": "C", "second": "H", "second_percent": 48, "third": null, "third_percent": 0, "fourth": null, "fourth_percent": 0, "packing": 69}, "nominal_atomic_percent": {"C": 52.0, "H": 48.0}, "method": "Learned potentials (NEPs) cooled 6 melts of about 150 atoms (starting temperature 4000 K) at 8.8 to 35 K/ps, at the design's density. Of several coolings of each, the amorphous one of lowest energy was annealed by the learned potential PET-MAD. The amorphous ones were 6 from NEP89. r²SCAN+rVV10 then relaxed each glass's atoms at 0 K. Springs hindered gas molecules from forming while it was hot, and where there is Si they also hinder any O from bonding to C or H. The density is an input. So fast a quench leaves far more dangling bonds than a real film has, and the composition may really crystallise or unmix. VASP then calculated the cells in r²SCAN+rVV10 at one k-point, without spin. A cell counts as relaxed if no force is over 0.15 eV/Å. A learned potential proposes how the ions follow a strain or a field, and directions in which it slides are pinned. That can leave one cell's modulus a fifth too high. The moduli are Voigt's averages, an upper bound. Neighbours are counted within 0.4 Å of the sum of their covalent radii but not across four-membered rings, and their means are over the atoms other than hydrogen. The mean bond length averages each kind of bond's median, and leaves out bonds to hydrogen. The formation energy is from the elements' crystals and molecules, whose runs had their own cutoff and k-meshes, with no correction. The electrons' responses are plain r²SCAN's. The spectrum is of independent electrons on a finer mesh, with the empty bands raised by HSE06's shift. The index is at 633 nm, from ε∞ in a finite field, with that spectrum's dispersion. A defect's absorption can pull a cell's index below √ε∞.", "check_against_measurements": {"summary": "Against measurements on deposited films, at their measured densities, this method's mean error, and its root-mean-square error in a change, were: Young's modulus 15% high and 31% (9 cases, and 4 with no value); index 31% high and 76% (10 cases, and 7 with no value); dielectric constant κ 4% low and 23% (13 cases, and 1 with no value). Over amorphous materials of all sorts, they were 1% high and 2% for 50 bond lengths, and 1% high and 13% for 53 coordination numbers. The index did no better than predicting no change. No formation energy or thermal conductivity was compared.", "properties": {"Young's modulus": {"bar": "missed, with an error in a change of 31%, against a bar of 22% and 143% for predicting no change", "least_change_taken_as_resolved": "37%"}, "dielectric constant κ": {"bar": "missed, with an error in a change of 23%, against a bar of 15% and 40% for predicting no change", "least_change_taken_as_resolved": "27%"}, "mean bond length": {"bar": "missed, with an error in a change of 2.7% among films, against a bar of 2% and 22% for predicting no change", "least_change_taken_as_resolved": "4%"}, "mean coordination number": {"bar": "missed, with an error in a change of 13% (15% among films), against a bar of 10% and 69% for predicting no change", "least_change_taken_as_resolved": "17%"}}, "failed": {"refractive index": "an error in a change of 76%, against a bar of 3.5% and 18% for predicting no change"}}, "caution": "Some of these results are doubtful; see the notes after them.", "density_g_per_cm3": {"mean": 1.579, "standard_error": 0.0, "cells": 4}, "youngs_modulus_gpa": {"mean": 55.538, "standard_error": 3.469, "cells": 4}, "mean_coordination": {"mean": 3.391, "standard_error": 0.019, "cells": 4}, "mean_bond_length_angstrom": {"mean": 1.47, "standard_error": 0.016, "cells": 4}, "formation_energy_ev_per_atom": {"mean": 0.067, "standard_error": 0.01, "cells": 4}, "pressure_gpa": {"mean": 4.2, "standard_error": 0.327, "cells": 4}, "reuss_lower_bound_on_youngs_modulus_gpa": 42.364, "neighbours": {"C": {"C": {"number": 2.468, "median_distance_angstrom": 1.47}, "H": {"number": 0.923, "median_distance_angstrom": 1.091}}, "H": {"C": {"number": 1.0, "median_distance_angstrom": 1.091}}}, "notes_on_the_results": {"remarks": ["At this density 2 of the 6 melts ended with a large hole, or with no network that runs through the cell in all three directions, and are left out.", "Cell 1 gave no response to a field. The electrons didn't reach self-consistency.", "Cell 2 gave no response to a field. Its ε∞ was very uneven or far too large, as a level in the gap can make it, and is left out.", "Cell 4 gave no response to a field. Its gap in r²SCAN is under 0.25 eV, which is too narrow for a finite field.", "The cells together hold free molecules, which a real film might lose: 1 C2H6, 1 CH4.", "HSE06's highest filled and lowest empty levels at Γ, which may be a defect's, lie 0.88, 0.98, 0.34 eV apart in the cells. It puts the six levels on each side of the gap 0.64 eV further apart, on average, than r²SCAN does."]}, "run_times": ["melt and quenches on learned NEPs in LAMMPS, and an anneal on PET-MAD-S 1.6, 6 runs (150 atoms): 10,381 to 11,897 s each on 4 vCPUs (AMD EPYC).", "r²SCAN+rVV10 relaxation in VASP, 4 runs (150 atoms): 727 to 1,839 s each on 16 vCPUs (AMD EPYC).", "r²SCAN response to a field in VASP, with no result, 2 runs: 76 to 4,285 s each on 16 vCPUs (AMD EPYC).", "r²SCAN+rVV10 elastic constants in VASP, 4 runs (150 atoms): 850 to 1,209 s each on 16 vCPUs (AMD EPYC).", "HSE06 levels in VASP, 3 runs (150 atoms): 93 to 821 s each on 16 vCPUs (AMD EPYC).", "r²SCAN optical spectrum in VASP, 3 runs (150 atoms): 377 to 504 s each on 16 vCPUs (AMD EPYC).", "r²SCAN response to a field in VASP (150 atoms): 1,776 s on 16 vCPUs (AMD EPYC).", "r²SCAN+rVV10 force constants in VASP (150 atoms): 692 s on 16 vCPUs (Intel Xeon)."]}